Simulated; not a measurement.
{"formula": "Ag6W3O8(TeO3)4", "space_group": "C2/c", "property": "point defect", "of": {"defect": "Te on Ag's site", "site": ["Ag", "8f", 0.1062, 0.15, 0.7025]}, "method": {"name": "HSE06 supercell at one k-point, with the atoms held where r²SCAN left them after a search in PBEsol, and corrected for its size", "program": "VASP 6.6.1, with our DFT code for the band gap and the permittivities, and pydefect 0.10.1 for the correction"}, "notes": ["Only the nearest neighbours are listed, so longer bonds may be left out.", "In such a compound of W, HSE06's gap may be too wide as well as too narrow, and the levels' depths err with it.", "The remaining notes are on the crystal's structure and ground state.", "r²SCAN puts Cu's and Ag's filled d levels too high, so such a compound's gap is typically 0.8 to 1.5 eV too narrow, and can close.", "With spin–orbit coupling a gap in r²SCAN is usually too narrow, so it needn't be nearer the real one than the gap without."], "caution": "Some of these results are doubtful; see the notes after them.", "structure": {"cell": {"a": 29.822, "b": 6.733, "c": 9.532, "beta": 91.77}, "sites": [["Ag", "8f", 0.0289, 0.1014, 0.4054], ["Ag", "8f", 0.1062, 0.15, 0.7025], ["Ag", "8f", 0.1846, 0.1819, 0.9814], ["W", "4e", 0, 0.5645, 0.25], ["W", "8f", 0.1648, 0.3074, 0.344], ["Te", "8f", 0.08, 0.3584, 0.037], ["Te", "8f", 0.2293, 0.3687, 0.6455], ["O", "8f", 0.0296, 0.3053, 0.1482], ["O", "8f", 0.0329, 0.2726, 0.6518], ["O", "8f", 0.0463, 0.4968, 0.8893], ["O", "8f", 0.0828, 0.1156, 0.9465], ["O", "8f", 0.1248, 0.1861, 0.2304], ["O", "8f", 0.1473, 0.4392, 0.8369], ["O", "8f", 0.1499, 0.2374, 0.5163], ["O", "8f", 0.2075, 0.367, 0.1743], ["O", "8f", 0.2091, 0.0567, 0.336], ["O", "8f", 0.2278, 0.4119, 0.4474]], "relaxed_in": "r²SCAN", "starting_structure": "a measured one from the Crystallography Open Database"}, "values": {"host_band_gap_eV": 3.89, "stable_charges": [3, 1, -1], "transition_levels": [{"charges": "+3/+1", "above_valence_band_eV": 1.68, "below_conduction_band_eV": 2.21}, {"charges": "+1/-1", "above_valence_band_eV": 2.05, "below_conduction_band_eV": 1.84}]}, "ground_state": {"method": "r²SCAN", "program": "our DFT code", "energy_above_hull_meV_per_atom": 10, "magnetic_order": "none"}, "notes_on_the_results": {"notes": ["Charges from +5 to −1 were calculated, in a supercell of 132 atoms whose images lie 11.7 Å apart. There, at one mean-value k-point, away from Γ, VASP relaxed 29 defect structures with PBEsol, and then, with r²SCAN, the best at each charge that the defect held. A relaxation stops, often at its first step in the second functional, once it is predicted to gain under 4 meV more in the first or 8 meV in the second, and that gain is counted. One that runs out of steps may have up to 50 meV left. The size correction (after Kumagai and Oba) uses a static permittivity of 17 to 28 by axis. Of three sites it is on the one that is lowest at a charge of +3, by 0.13 and 0.42 eV in PBEsol. Its other charges were started only there, and on another site its levels may differ.", "VASP then ran HSE06 on five of the defect's structures and on the perfect cell, with the atoms held. Those are the states that were stable in r²SCAN or might become so, and the hybrid hasn't tested any other charge. The valence-band top is the perfect cell's highest level, moved by r²SCAN's step from its k-point to the true top, and the gap of 3.9 eV is HSE06's by our DFT code. These values leave out spin–orbit coupling, which narrows the ground state's gap by 0.11 eV.", "As the Fermi level rises through the gap, the defect's charge goes from +3 to +1, then −1. (+3/+1) lies 1.68 eV above the valence-band top and 2.21 eV below the conduction-band bottom. It takes more than one electron at once (negative U), and there the charge +2 lies 0.35 eV higher. (+1/−1) lies 2.05 eV above the valence-band top and 1.84 eV below the conduction-band bottom. It takes more than one electron at once (negative U), and there the charge 0 lies 0.23 eV higher.", "Counting from the valence-band top, the study from r²SCAN's energies, in the same gap, has (+3/+1) at 1.64 eV; (+1/−1) at 2.05 eV.", "At a charge of +3, it has 4 O at 1.92 to 2.46 Å, where Ag had 5 O at 2.31 to 2.61 Å (of which 1 O is now 2.72 Å away), and lies 0.5 Å off the site. At a charge of +1, it has 4 O at 2.12 to 2.44 Å, where Ag had 5 O at 2.31 to 2.61 Å (of which 2 O are now 3.15 to 3.35 Å away), and lies 0.9 Å off the site. At a charge of −1, it has 2 O at 2.14 to 2.23 Å and 1 Ag at 2.60 Å, where Ag had 5 O at 2.31 to 2.61 Å (of which 4 O are now 3.07 to 4.27 Å away), and lies 1.7 Å off the site.", "At a charge of +3, HSE06 leaves a force of 0.7 eV/Å, net of any in the perfect cell, on an atom, so that state might gain up to some tenths of an eV by relaxing.", "The remaining notes are on the crystal's structure and ground state.", "The ground state's band edges weren't searched for again with spin–orbit coupling, so its gap with that may be too wide."], "on_the_method": {"known_error": "This sort of defect wasn't checked systematically, but donors' levels deeper than 0.1 eV were 0.3 eV from measured ones on average, and anion vacancies' 0.5 eV."}}, "run_times": {"this_property": ["Our DFT code, r²SCAN single point (66 atoms, 15 k-points): 19 s on 16 vCPUs (AMD EPYC).", "Our DFT code, HSE06 single point with band energies (66 atoms, 6 k-points, bands at 5 k-points): 8.6 min on 32 vCPUs (AMD EPYC).", "Our DFT code, r²SCAN single point with band energies (66 atoms, 25 k-points, bands at 4 k-points): 22 s on 16 vCPUs (AMD EPYC).", "Our DFT code, r²SCAN DFPT Γ-point phonons, permittivity and Born charges with their ground state (66 atoms, 25 k-points, further k-points of its own for the field's response): 34 min on 16 vCPUs (AMD EPYC).", "pydefect, finite-size charge corrections, 36 runs: 2 to 4 s each on 4 vCPUs, summing to 1.7 min.", "Its runs, timed or not, include those on the perfect crystal, and the semilocal search for the defect's structures."]}}